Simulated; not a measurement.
{"formula": "CsBaVO4", "space_group": "Pnma", "property": "spin–orbit splittings at the band edges", "method": {"name": "r²SCAN with spin–orbit coupling", "program": "dft", "known_error": "In our tests on 11 semiconductors with no atom heavier than tellurium, r²SCAN's split-off energies were typically 5% under the measured ones (in Carrier and Wei, arXiv:cond-mat/0403409), while its gaps are usually too narrow, and its spin splittings have had only one test against measurement (Sakano et al., arXiv:1205.3005)."}, "notes": ["The bands, and so the gap, were made self-consistent with spin–orbit coupling, with no atom moved.", "The crystal has an inversion, which with time reversal keeps every level twofold, so no band's spins are split.", "The remaining notes are on the crystal's structure and ground state.", "In a chromate or an alkali metal's vanadate, the gap in r²SCAN can be too wide, as four were by 15 to 23% in our tests."], "values": {"r²SCAN_gap_without_the_coupling_eV": 4.42, "r²SCAN_gap_with_the_coupling_eV": 4.42, "valence_top_at": "Γ", "conduction_bottom_at": "Γ", "valence_spin_splitting_meV": 0, "valence_spin_splitting_coefficient_α_eV_Å": 0, "conduction_spin_splitting_meV": 0, "conduction_spin_splitting_coefficient_α_eV_Å": 0}, "structure": {"cell": {"a": 8.1, "b": 6.032, "c": 10.539}, "sites": [["Cs", "4c", 0.1468, 0.25, 0.083], ["Ba", "4c", 0.0006, 0.25, 0.6939], ["V", "4c", 0.2208, 0.25, 0.4147], ["O", "4c", 0.0118, 0.25, 0.4263], ["O", "4c", 0.2965, 0.25, 0.5673], ["O", "8d", 0.2175, 0.5139, 0.8362]], "relaxed_in": "r²SCAN", "starting_structure": "a guess, made by putting other elements into another crystal's structure, and relaxing or resizing it with learned potentials"}, "ground_state": {"method": "r²SCAN", "program": "dft", "energy_above_hull_meV_per_atom": 0, "magnetic_order": "none"}, "notes_on_the_results": {"notes": ["Without the coupling, neither edge is a threefold level that lies clear of the other bands, so no split-off energy is given."]}, "run_times": {"this_property": ["r²SCAN+SOC single point with band energies (28 atoms, 24 k-points, with a search for the band edges over many further k-points): 42 s on 16 vCPUs (Intel Xeon)."]}}